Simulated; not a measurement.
{"material": "amorphous Lu₂O₃", "nominal_atomic_percent": {"Lu": 40.0, "O": 60.0}, "how_its_cells_were_made": "The learned potential PET-MAD-S 1.6 cooled 6 melts of about 100 atoms (starting temperature 4000 to 4300 K) at 89 to 95 K/ps, with its pressure corrected to DFT's, to 45% of their starting temperature, and then to 300 K in a few ps. VASP, in r²SCAN+rVV10 without spin, then relaxed each glass's atoms and volume at 0 K. Springs kept the hot anions from pairing. So fast a quench leaves more disorder than a real glass has, and the composition may really crystallise or unmix.", "cell": "Number 1 of 6. One cell's values scatter about the glass's.", "atoms_in_the_cell": {"Lu": 40, "O": 60}, "structure": {"method": "A learned potential's quench, last relaxed in r²SCAN+rVV10 by our DFT code.", "cubic_cell_side_angstrom": 11.201, "positions_angstrom": {"Lu": [[2.79, 6.62, 9.13], [2.76, 3.89, 11.02], [9.76, 1.16, 7.45], [6.71, 11.0, 5.14], [8.72, 8.7, 5.69], [2.86, 5.86, 5.93], [8.48, 6.57, 8.76], [1.19, 0.97, 10.27], [0.71, 9.48, 0.75], [5.77, 6.15, 4.58], [5.56, 4.71, 8.85], [11.04, 3.24, 5.09], [0.19, 8.04, 3.56], [6.53, 8.68, 2.65], [4.97, 2.58, 5.49], [8.51, 7.21, 0.4], [1.08, 9.5, 7.24], [10.97, 6.48, 6.67], [5.87, 7.97, 7.67], [0.35, 6.46, 0.24], [2.14, 0.73, 4.84], [3.66, 8.87, 4.69], [7.96, 4.07, 6.68], [8.09, 2.79, 3.48], [9.53, 9.69, 9.42], [10.34, 3.93, 9.37], [8.76, 5.93, 3.39], [10.14, 11.1, 4.41], [6.52, 1.49, 8.5], [6.66, 10.22, 10.66], [3.62, 0.47, 7.86], [11.14, 3.0, 1.84], [3.54, 9.55, 10.35], [2.03, 3.37, 7.84], [7.96, 2.46, 11.06], [9.1, 10.84, 1.59], [6.02, 4.99, 0.76], [2.91, 6.42, 2.41], [2.99, 3.27, 2.91], [3.87, 10.98, 2.19]], "O": [[4.68, 7.39, 3.16], [5.03, 9.66, 0.84], [3.96, 4.54, 4.53], [10.82, 10.67, 8.17], [10.81, 9.86, 2.58], [1.81, 2.28, 0.89], [7.57, 8.44, 9.48], [10.38, 8.32, 10.86], [9.7, 8.01, 7.62], [10.02, 6.81, 1.93], [0.18, 1.11, 5.7], [11.08, 9.32, 5.36], [9.99, 4.11, 3.42], [8.52, 2.78, 8.57], [1.42, 4.88, 1.52], [1.19, 2.52, 3.66], [3.56, 4.96, 7.75], [9.69, 1.41, 2.8], [1.4, 7.71, 1.81], [2.83, 10.32, 6.24], [1.28, 4.88, 9.72], [5.22, 10.05, 3.78], [2.92, 2.23, 9.4], [5.09, 11.07, 9.38], [3.82, 1.51, 3.59], [7.44, 3.6, 1.57], [5.46, 0.77, 6.71], [4.26, 8.13, 8.94], [6.09, 3.0, 10.08], [1.64, 7.34, 7.32], [8.77, 11.0, 6.03], [6.53, 1.77, 4.34], [6.84, 6.02, 7.44], [2.44, 10.19, 3.49], [7.44, 0.64, 0.66], [4.56, 7.25, 6.0], [1.94, 7.94, 10.55], [7.05, 5.74, 10.24], [6.04, 3.31, 7.21], [2.39, 10.79, 0.52], [10.6, 11.03, 11.09], [2.16, 10.59, 8.98], [4.08, 4.54, 1.62], [7.4, 7.48, 4.35], [10.02, 6.88, 4.85], [9.77, 5.8, 10.34], [0.25, 2.3, 8.5], [7.32, 4.61, 4.6], [6.78, 9.24, 6.4], [4.19, 5.4, 10.36], [8.07, 0.14, 9.15], [2.99, 2.04, 6.41], [7.08, 6.5, 1.89], [8.18, 10.07, 3.64], [7.86, 9.16, 0.97], [2.1, 7.14, 4.33], [1.01, 4.65, 6.23], [9.64, 5.12, 7.57], [9.11, 2.61, 5.71], [10.08, 2.91, 0.01]]}}, "density": {"method": "The volume that VASP's r²SCAN+rVV10 gave after the learned potential's quench.", "known_error": "It was 4% from the measured density (root mean square) in 45 oxide glasses and dense films.", "g_per_cm3": 9.4}, "thermal_conductivity": {"method": "Calculated by the harmonic theory of Allen and Feldman, in r²SCAN+rVV10 without spin, by our plane-wave PAW DFT code. That relaxed the cell's atoms again at its volume, to 0.003 eV/Å, and found its force constants by perturbation theory, at 500 eV and Γ. They were interpolated to 4×4×4 wavevectors, with the long-ranged forces of the Born charges. A mode's diffusivity sums its couplings to the others by the heat flux, and we gave that sum's delta function a Gaussian's standard deviation of 0.97 meV, which is four spacings of the lower half of the modes. The modes have Bose–Einstein statistics, and the structure is frozen at every temperature. Anharmonicity, the long free paths of sound waves, any electrons' heat and a film's interfaces are left out.", "known_error": "It usually reads low, and it failed its check on films. For about 55 bulk oxide glasses at room temperature, it gave a median 0.8 of the measured value, and 0.65 to 1.1 for eight in ten. About a quarter of those were measured as diffusivities, which we multiplied by our own heat capacities. For 19 oxide and nitride films the median was 0.8 too, but that range was 0.5 to 1.6, and it predicted the changes between one laboratory's films no better than assuming none. In–Zn and In–Ga–Zn oxides read 0.45 to 0.75, and no oxide of Hf or Zr could be checked. Other temperatures are nearly unchecked, and the cold values can be much lower still, as Si₃N₄'s was at 100 K.", "at_300_k_w_per_m_k": 0.763, "along_x_y_and_z_at_300_k_w_per_m_k": [0.79, 0.738, 0.762], "by_temperature_w_per_m_k": {"100 K": 0.432, "150 K": 0.565, "200 K": 0.657, "250 K": 0.721, "300 K": 0.763, "400 K": 0.814, "500 K": 0.842, "600 K": 0.857}}, "dielectric_response": {"method": "Perturbation theory in r²SCAN+rVV10 by our DFT code, on a shifted 2×2×2 mesh, with the ions' part from the harmonic modes at Γ. One soft mode can dominate that part in a cell.", "known_error": "These weren't themselves checked against measurements. In 356 oxide cells both constants were a median 2% above those of a method in VASP, whose static constant erred by about 25% against measured oxides. That one was 1.6 to 1.8 times too high for five of nine films with much La or Zr, and only 0.4 to 0.6 of the four highest measured constants, those of Nb₂O₅, SrTa₂O₆, LaLuO₃ and a bismuth borate.", "electronic_dielectric_constant": 3.97, "static_dielectric_constant": 20.0, "mean_born_charges_e": {"Lu": 3.6, "O": -2.4}}, "run_times": ["r²SCAN+rVV10 relaxation, perturbation theory with a field and Allen–Feldman sums in our DFT code (100 atoms): 1,060 s on 16 vCPUs (AMD EPYC)."]}